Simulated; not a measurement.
{"formula": "Pt12In3Sn", "space_group": "P4/mmm", "property": "optical response and colour of a metal", "method": {"name": "r²SCAN", "program": "dft", "known_error": "In our tests on 21 metals, its reflectance near 633 nm missed the measured one by 4 percentage points in the median, but by 19 to 28 in copper, TiN and AuAl₂, and in an earlier test by 38 in VN."}, "notes": ["The spectrum is that of independent particles, without local fields or spin–orbit coupling. The free electrons' damping isn't calculated, but taken as 0.1 eV. The transitions between bands are smeared by 0.1 eV, and their lifetimes, which would smooth peaks and dips, are left out.", "A reflectance is a flat surface's at normal incidence, and the colour is that of its mirror reflection in daylight. They and ε are means over polarisations. The film is free-standing and has that mean ε, and the sunlight is AM1.5G. The sphere is far smaller than the wavelength, and a value for a range is a mean over photon energy.", "The lowest plasmon is taken as the first energy at which ε₁ rises through zero with an ε₂ under 2, or under 5 if that zero is sharp. The strongest peak of energy loss can lie far higher. Over 8 eV ε₁ often grazes zero, so the plasmon can be many eV wide, and another zero could have counted. Its energy hasn't been tested against measurement."], "caution": "The crystal's structure or ground state is in some doubt; see the notes after the results.", "structure": {"cell": {"a": 4.013, "c": 16.091}, "sites": [["Pt", "1a", 0, 0, 0], ["Pt", "1b", 0, 0, 0.5], ["Pt", "2g", 0, 0, 0.2503], ["Pt", "4i", 0, 0.5, 0.1247], ["Pt", "4i", 0, 0.5, 0.375], ["In", "1c", 0.5, 0.5, 0], ["In", "2h", 0.5, 0.5, 0.2487], ["Sn", "1d", 0.5, 0.5, 0.5]], "relaxed_in": "r²SCAN", "starting_structure": "a calculated one from the Alexandria database"}, "values": {"unscreened_plasma_energy_of_free_electrons_eV": 3.64, "least_unscreened_plasma_energy_over_polarisations_eV": 3.26, "polarisation_of_plasmon_and_onset": "across c", "lowest_plasmon_eV": 22.56, "interband_onset_eV": null, "reflectance_percent": {"450 nm": 60, "550 nm": 67, "633 nm": 64, "650 nm": 64}, "permittivity_at_633_nm": {"ε1": 1.5, "ε2": 42}, "interband_ε2": {"0.5 eV": 22, "0.75 eV": 28, "1 eV": 31, "1.25 eV": 27, "1.5 eV": 37, "2 eV": 42, "3 eV": 15, "5 eV": 6.9}, "colour_CIELAB": {"L*": 85, "a*": -3, "b*": 5, "C*": 6}, "sunlight_absorbed_by_an_opaque_piece_percent": 39, "daylight_through_a_10_nm_film_percent": 12, "width_of_hyperbolic_range_eV": 0.0, "absorption_of_a_small_sphere_in_water_um2_per_um3": {"400 to 700 nm": 12, "700 to 1350 nm": 3.0}, "mean_interband_ε2_from_800_to_2500_nm": 29}, "ground_state": {"method": "r²SCAN", "program": "dft", "energy_above_hull_meV_per_atom": 2, "magnetic_order": "none"}, "notes_on_the_results": {"notes": ["The free electrons' plasma energy is 3.64 eV (3.8 across c and 3.3 along c). The plasmon is given for light polarised across c, where the crystal conducts best. That polarisation's ε₁ first rises through zero at 0.64 eV, but with an ε₂ of 30 that is too damped to count as a plasmon. The lowest zero that is sharp, or has little loss, is the plasmon at 22.56 eV.", "Up to 8 eV, the mean ε₂ of the transitions between bands has local peaks of 44 at 1.8 eV and 7.3 at 6.4 eV. For light polarised across c, the ε₂ of the transitions between bands is already over 1 at 0.3 eV, the lowest energy that is looked at, so no onset is given. A clear window, in which it stays under 1 just above the plasmon, is looked for only where the plasmon lies under 5 eV.", "The absorption of a small sphere of it in water has no strong, clear peak between 0.5 and 5 eV, but rises to 67 μm² per μm³ by 5 eV. The sphere's plasmon needs ε₁ near −3.5 and a small ε₂.", "From 6.57 eV to 6.95 eV, ε₁ is negative for one polarisation and positive for another. But to count as hyperbolic it has to be larger in size than ε₂ in both, and no such range is 0.05 eV wide. Within that stretch it comes nearest at 6.62 eV, where ε is 0.13 + 6.8i across c and −0.11 + 6.9i along c.", "The remaining notes are on the crystal's structure and ground state.", "Spin–orbit coupling takes the ground state's density of states at the Fermi level from 0.69 to 0.53 per eV per atom. So large a change may come from a sharp peak, and is then unreliable."]}, "run_times": {"this_property": ["r²SCAN single point with independent-particle optics (16 atoms, 256 k-points, 128-point k-mesh for the optics, 274 bands, k·p interpolation between the k-points): 6.7 min on 4 vCPUs (Intel Xeon)."]}}